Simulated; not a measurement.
{"formula": "Ba", "space_group": "Im-3m", "property": "the elastic constants, and the bulk, shear and Young's moduli, in a hybrid", "method": {"name": "small strains in a hybrid, starting from the crystal as relaxed in B3LYP", "program": "dft", "run_in": "B3LYP", "as_run": ["The DFT code strained the relaxed crystal in B3LYP. Its stresses are corrected for a coarse k-mesh by runs of r²SCAN. r²SCAN has next to no gap there, so that correction is rough. With unscreened exchange a metal's shear constants may be further off."], "in_general": "The crystal is strained slightly along each independent direction, in the hybrid that relaxed it and its own magnetic order. Each cell's atoms are relaxed on a coarse k-mesh, and r²SCAN's change of stress on a fine one corrects for that, except in a magnetic or correlated insulator, or where a strain nearly closes r²SCAN's gap. The moduli are Hill's means at 0 K. The DFT code relaxes the crystal and each strained cell's atoms, and gives the stresses. Our own scripts combine them and fit the constants."}, "caution": "Some of these results are doubtful; see the notes after them.", "structure": {"cell": {"a": 5.154}, "sites": [["Ba", "2a", 0, 0, 0]], "relaxed_in": "B3LYP", "starting_structure": "a measured one from the Crystallography Open Database"}, "values": {"bulk_modulus_in_GPa": 9, "shear_modulus_in_GPa": 5, "Young's_modulus_in_GPa": 13}, "notes_on_the_results": {"notes": ["The DFT code strained the relaxed crystal in B3LYP. Its stresses are corrected for a coarse k-mesh by runs of r²SCAN. r²SCAN has next to no gap there, so that correction is rough. With unscreened exchange a metal's shear constants may be further off.", "Elastic constants in GPa (atoms relaxed under strains of about 2%): C₁₁ = 11.0, C₁₂ = 7.4, C₄₄ = 9.8.", "A polycrystal, by Hill's mean: bulk modulus 8.6 GPa, shear modulus 5.1 GPa, Young's modulus 12.7 GPa, Poisson's ratio 0.25. The crystal is so anisotropic that the mean is only a rough guide, since Reuss's and Voigt's bounds put the shear modulus between 3.5 and 6.6 GPa.", "With 1,000 k-points on the coarse mesh in place of 729, the bulk and shear moduli are 8.2 and 5.1 GPa, and single strains' stiffnesses move by up to 17%.", "Held at the hybrid's lattice and not its own, and with its atoms relaxed, r²SCAN gives a bulk modulus of 7.4 GPa and a shear modulus of 5.5 GPa."], "on_the_method": {"caveats": ["With 1,000 k-points on the coarse mesh in place of 729, the bulk and shear moduli are 8.2 and 5.1 GPa, and single strains' stiffnesses move by up to 17%."]}}, "run_times": {"this_calculation": ["r²SCAN relaxation in a fixed cell for the elastic constants (1 atom, 18×18×18 k-mesh, 1 step): 4 s on 4 vCPUs (AMD EPYC).", "r²SCAN relaxation in a fixed cell for the elastic constants, 2 runs (1 atom, 18×18×18 k-mesh, 1 step): 5 to 6 s each on 16 vCPUs (AMD EPYC).", "B3LYP relaxation in a fixed cell for the elastic constants, 2 runs (1 atom, 9×9×9 k-mesh, 1 step): 32 to 48 s each on 16 vCPUs.", "r²SCAN single point for the elastic constants, 6 runs (1 atom): from 2 s (10×10×10 k-mesh) to 10 s (18×18×18 k-mesh) on 4 vCPUs, summing to 29 s.", "B3LYP single point for the elastic constants, 2 runs (1 atom, 10×10×10 k-mesh): 35 to 45 s each on 16 vCPUs (AMD EPYC).", "Together these used 48 vCPU-minutes."]}}